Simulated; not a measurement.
{"formula": "Ge0.75Cu0.25Se", "space_group": "Pnma", "property": "random alloy", "of": {"alloy": "Ge1-xCuxSe", "x": 0.25}, "method": {"name": "r²SCAN+rVV10 on a special quasirandom cell of 64 atoms, at 0 K and without the entropy of mixing", "program": "The DFT code, and icet 4.0 for the arrangement", "known_error": "We have no test on such alloys, and in our tests on eight alloys of two metals, the mixing energy missed the measured or fitted one by 17 meV per atom on average, and by 48 in Cu–Au."}, "notes": ["The formation energy is relative to diamond Ge, fcc Cu and trigonal Se."], "caution": "Some of these results are doubtful; see the notes after them.", "values": {"mixing_energy_meV_per_atom": 54.0, "interaction_parameter_eV_per_shared_site": 0.576, "formation_energy_eV_per_atom": -0.143, "net_spin_moment_μB_per_atom": 0.0, "density_g_per_cm3": 5.68, "volume_Å3_per_atom": 21.83, "volume_above_vegards_law_percent": -2.5}, "structure": {"cell": {"a": 11.151, "b": 3.813, "c": 4.108}, "sites": [[{"Ge": 0.75, "Cu": 0.25}, "4c", 0.1402, 0.25, 0.1702], ["Se", "4c", 0.3743, 0.25, 1.284]], "relaxed_in": "r²SCAN+rVV10", "starting_structure": "one between the relaxed GeSe and CuSe, both begun in the structure of GeSe, which is a measured one from the Crystallography Open Database"}, "ground_state": {"method": "r²SCAN+rVV10", "program": "dft", "energy_above_hull_meV_per_atom": 119}, "notes_on_the_results": {"notes": ["The cell didn't keep the structure that is given, since its atoms moved up to 1.3 Å from their sites, so its values are those of a distorted form.", "The cell has no gap in r²SCAN+rVV10, so HSE06 wasn't run.", "CuSe keeps this space group, but differs much from GeSe in its atoms' places or its cell's shape, and the mixing energy and Vegard's law are taken from that form.", "Among measured and predicted phases the hull is of GeSe (R-3m) and Cu5Ge2Se7 (C2), and lies 65 meV per atom below those end members.", "The mixing energy takes the end members on the cell's own k-points, and would be 53.9 meV per atom with them on their usual meshes. In our tests on small cells of metals, the k-points left errors of up to 4 meV per atom in the mixing energy.", "Neither end member was found to have moments, and the cell was started with parallel spins on Cu. Another cell, which was started without spin, gave a mixing energy of 54.0 meV per atom, at x = 0.25. No other start was tried, so a lower state may exist.", "The cell ended with next to no moment.", "Two Cu atoms in the cell lie only 2.55 Å apart, against 3.58 for the nearest two of Ge, so its values may be those of bonded pairs.", "The structure is the supercell's average, in GeSe's symmetry, and the atoms lie up to 1.33 Å from its sites. A learned potential took the relaxation's first steps, and DFT finished it.", "The GeSe on the hull lies 29 meV per atom below a measured form, which is in space group Pnma (COD 1528768)."]}, "run_times": {"this_property": ["r²SCAN+rVV10 single point (8 atoms, 50 k-points, spin-polarised): 8 s on 4 vCPUs (AMD EPYC 9R45).", "r²SCAN+rVV10 relaxation, 2 runs (8 atoms, 9 steps): 18 s (50 k-points) and 29 s (210 k-points) on 4 vCPUs.", "r²SCAN+rVV10 single point with band energies, 2 runs (8 atoms, 60 k-points): 6 s (bands at 11 k-points) and 15 s (bands at 84 k-points) on 4 vCPUs (Intel Xeon).", "The learned potential PET-MAD, first guess at the structure, which DFT may not use (8 atoms): 19 s on 4 vCPUs (AMD EPYC).", "r²SCAN+rVV10 single point, 10 runs (8 atoms): from 11 s (240 k-points, light settings) to 24 s (630 k-points) on 4 vCPUs (AMD EPYC), summing to 2.7 min.", "r²SCAN+rVV10 single point, 4 runs: from 24 s (8 atoms, 768 k-points) to 4.7 min (64 atoms, 96 k-points) on 16 vCPUs (AMD EPYC), summing to 9.6 min.", "r²SCAN+rVV10 relaxation, 6 runs: from 10 s (8 atoms, 280 k-points, 5 steps) to 10 min (64 atoms, 36 k-points, spin-polarised, 8 steps) on 16 vCPUs (AMD EPYC), summing to 25 min.", "r²SCAN+rVV10 relaxation, 2 runs (8 atoms): 14 s (120 k-points, 4 steps) and 30 s (72 k-points, 13 steps) on 4 vCPUs (AMD EPYC).", "r²SCAN+rVV10 single point with band energies (8 atoms, 300 k-points, bands at 290 k-points): 10 s on 16 vCPUs (AMD EPYC).", "The learned potential PET-OMat, relaxations of the shaken end members, with the choice of their supercell (64 atoms): 83 s on 4 vCPUs (AMD EPYC).", "icet and the learned potential PET-OMat, search for a special quasirandom structure, and its relaxation to start DFT from (64 atoms): 2.9 min on 4 vCPUs (AMD EPYC).", "r²SCAN+rVV10 relaxation, unconverged, 2 runs (64 atoms, 36 k-points, 6 steps): 4.5 min and 12 min (spin-polarised) on 16 vCPUs (AMD EPYC).", "Together these used 14 vCPU-hours.", "Its runs, timed or not, include those on its pure end members."]}}